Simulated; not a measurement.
{"formula": "Ac2MgSnS6", "space_group": "P2_1/c", "property": "Mössbauer parameters", "of": {"nucleus": "119Sn"}, "method": {"name": "r²SCAN", "program": "dft", "known_error": "In our tests its isomer shifts missed 27 measured ones by 0.12 mm/s on average, and its splittings were typically a quarter off, and too large for tin(II)."}, "notes": ["The parameters are for atoms at rest. Velocities are for the γ ray of 23.87 keV. The splitting has the sign of eQVzz, for the excited level's tabulated quadrupole moment Q of −132 mb (Stone, IAEA, INDC(NDS)-0833, 2021).", "The isomer shift is against CaSnO₃ or SnO₂, from the density at the nucleus by a straight line that is fitted to the measured shifts of 27 sites. How well it ranks similar crystals hasn't been tested.", "Spin–orbit coupling is left out, which can move the gradients at and beside Sn. In our tests it moved some heavy elements' by next to nothing, and Bi's in Bi₂Se₃ by over half.", "The remaining notes are on the crystal's structure and ground state.", "The gap in r²SCAN is typically 20 to 30% too narrow, by our tests."], "values": {"sites": {"Sn": {"isomer_shift_mm_per_s": 1.08, "quadrupole_splitting_mm_per_s": -0.51, "Vzz_1e21_V_per_m2": 6.14, "asymmetry": 0.18, "Vzz_axis": "towards a neighbouring S"}}}, "structure": {"cell": {"a": 6.738, "b": 7.315, "c": 11.829, "beta": 124.62}, "sites": [["Mg", "2a", 0, 0, 0], ["Ac", "4e", 0.2207, 0.0918, 0.7508], ["Sn", "2d", 0.5, 0, 0.5], ["S", "4e", 0.1389, 0.1864, 0.4499], ["S", "4e", 0.2645, 0.6932, 0.4508], ["S", "4e", 0.3532, 0.018, 0.2503]], "relaxed_in": "r²SCAN", "starting_structure": "a calculated one from the Alexandria database"}, "ground_state": {"method": "r²SCAN", "program": "dft", "energy_above_hull_meV_per_atom": 10, "magnetic_order": "none"}, "notes_on_the_results": {"notes": ["By Löwdin's projections, Sn's valence shell holds 1.11 s and 1.93 p electrons, of which the p orbital along the axis of Vzz holds 0.63 electrons, and the two across it 0.65 each on average. These counts move charge from anions to cations, so they compare only between sites with like neighbours, and to about 0.03 electron. In our tests an imbalance of under 0.2 electron followed the gradient poorly. In a few test crystals an s electron was worth about +3.6 mm/s of shift, and a p electron −0.4."]}, "run_times": {"this_property": ["r²SCAN single point with electric field gradients (20 atoms, 90 k-points): 13 s on 16 vCPUs (AMD EPYC).", "r²SCAN single point (20 atoms, 90 k-points): 29 s on 16 vCPUs (Intel Xeon).", "Together these used 11 vCPU-minutes."]}}